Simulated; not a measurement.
{"formula": "BeO", "space_group": "P6_3mc", "property": "a dopant's or impurity's charge states, levels and formation energy", "of": {"defect": "Gd on Be's site"}, "series": ["Guests on Be's site in BeO (P6_3mc)", "Gd on Be's site in different crystals"], "results": {"r²SCAN": {"method": {"name": "r²SCAN supercell at one k-point, searched from several starting structures in PBEsol, corrected for its size, and set against HSE06's band edges, with the energies of the states that are stable or nearly so from a larger supercell of 224 atoms, with the 4f electrons of Gd held in the core, as many as Gd³⁺ has", "program": "VASP 6.6.1 for the supercells and the alignment of the band edges, and our DFT code for the host's permittivities, gap in HSE06 and competing phases, with our own scripts for the search, the relaxations and the size correction", "known_error": "As it's run here, 16 levels of single donors were 0.12 eV from measured ones on average, or 39% of their mean depth. It gave no value for 4 more, which may be the harder ones. The tests of the method as it's run here weren't blind: the calculation, and our rules for which values count, were refined after results on those cases had been seen, though nothing was fitted to them. With earlier builds and no larger supercell, a blind test missed our pass mark on 20 donors, whose depths were 0.15 eV from measured ones on average (75% of the mean depth). Any level at which the 4f shell of Gd gains or loses an electron is missing, and so is any charge that needs one. Formation energies were checked only for 8 interstitial 3d metals in Si, and were 0.43 eV (16%) from measured ones on average, and mostly too low.", "formation_energies": "They are VASP's, all raised by 0.24 eV, which is our DFT code's difference from it on single points at a charge of +1, each with its own elements. That is because VASP's PAW files here are lighter. At a charge of −3 the shifted energy still lies about 0.20 eV above our DFT code's."}, "values": {"host_band_gap_in_HSE06_eV": 9.56, "stable_charges": [1, 0, -1, -2, -3], "transition_levels": [{"charges": "+1/0", "above_valence_band_eV": 7.81, "below_conduction_band_eV": 1.76}, {"charges": "0/-1", "above_valence_band_eV": 8.38, "below_conduction_band_eV": 1.18}, {"charges": "-1/-2", "above_valence_band_eV": 8.63, "below_conduction_band_eV": 0.93}, {"charges": "-2/-3", "above_valence_band_eV": 8.98, "below_conduction_band_eV": 0.58}], "formation_energy_with_fermi_level_at_valence_band_top_eV": {"+1": 0.14, "0": 7.95, "-1": 16.33, "-2": 24.96, "-3": 33.95, "-4": 44.15, "-5": 53.65}, "formation_energy_with_fermi_level_in_mid_gap_eV": 4.92, "growth_for_these_energies": {"favours_the_defect": "most", "chemical_potentials_from_elements_at_0_K_eV": {"Gd": -0.68, "Be": -0.16}, "in_equilibrium_with": ["solid GdBe₁₃ from the Materials Project", "solid Gd₂O₃ from the Materials Project"]}, "unpaired_electrons_outside_4f_shells": {"+1": 0, "0": 1, "-1": 0, "-2": 1, "-3": 0}, "capture_of_a_carrier": {"charge_before": 0, "captures": "hole", "zero_phonon_line_eV": 7.81, "relaxation_energy_eV": 1.08, "mean_phonon_energy_meV": 104, "huang_rhys_factor": 10.4, "classical_barrier_to_nonradiative_capture_eV": 10.43, "emission_peak_if_radiative_eV": 6.72, "emission_width_at_300_K_eV": 0.81}}, "bader_charges": {"method": "Bader's partition of r²SCAN's density in our DFT code, on VASP's structures and spins, in units of e. They are usually much smaller than formal charges.", "doubt": "For this defect, or for many in silicon, our DFT code warned of the partition, or left some electrons in basins without a nucleus. So all these charges may be far off.", "by_the_cell's_charge": {"+1": {"guest": 2.07, "atom_that_it_replaces": 1.76, "nearest_neighbours": [{"element": "O", "count": 4, "mean_charge": -1.63, "in_the_perfect_crystal": -1.76}]}, "0": {"guest": 1.54, "atom_that_it_replaces": 1.76, "nearest_neighbours": [{"element": "O", "count": 5, "mean_charge": -1.7, "in_the_perfect_crystal": -1.76}]}, "−1": {"guest": 1.62, "atom_that_it_replaces": 1.76, "nearest_neighbours": [{"element": "Be", "count": 2, "mean_charge": 1.72, "in_the_perfect_crystal": 1.76}, {"element": "O", "count": 5, "mean_charge": -1.69, "in_the_perfect_crystal": -1.76}]}, "−2": {"guest": 1.18, "atom_that_it_replaces": 1.76, "nearest_neighbours": [{"element": "Be", "count": 2, "mean_charge": 1.65, "in_the_perfect_crystal": 1.76}, {"element": "O", "count": 5, "mean_charge": -1.72, "in_the_perfect_crystal": -1.76}]}, "−3": {"guest": 1.21, "atom_that_it_replaces": 1.76, "nearest_neighbours": [{"element": "Be", "count": 3, "mean_charge": 1.67, "in_the_perfect_crystal": 1.76}, {"element": "O", "count": 4, "mean_charge": -1.71, "in_the_perfect_crystal": -1.76}]}}}, "second_code": {"method": "Our DFT code repeated the stable states in r²SCAN as single points on VASP's structures and spins, with its own PAW files and its own energies of the elements. It then searched each for a lower electronic state, with the spin free and the atoms held. The structures, the band edges, any change in a larger supercell and any hydrogen-like estimate are taken from the first calculation, so those aren't checked.", "levels_above_valence_band": {"(+1/0)": {"VASP_eV": 7.81, "dft_eV": 7.71, "difference_as_percent_of_the_gap": -1.0}, "(0/−1)": {"VASP_eV": 8.38, "dft_eV": 8.41, "difference_as_percent_of_the_gap": 0.2}, "(−1/−2)": {"VASP_eV": 8.63, "dft_eV": 8.54, "difference_as_percent_of_the_gap": -1.0}, "(−2/−3)": {"VASP_eV": 8.98, "dft_eV": 8.96, "difference_as_percent_of_the_gap": -0.3}}, "formation_energy_from_the_elements_in_mid_gap": {"VASP_eV": 4.16, "dft_eV": 4.4, "difference_as_percent": 5.8}, "search_by_charge": {"+1": "It found no state more than 0.05 eV lower.", "0": "It found no state more than 0.05 eV lower.", "−1": "It found no state more than 0.05 eV lower.", "−2": "It found no state more than 0.05 eV lower.", "−3": "It found no state more than 0.05 eV lower."}}, "g0w0": {"method": "Our DFT code ran G₀W₀ from r²SCAN, without spin–orbit coupling, on the host's own cell, with a k-mesh of 5×5×3, and on the defect's closed shells, with the supercell's 104 sites and one k-point. A closed shell's quasiparticle gives the level with the atoms held, and our own code corrects that for the cell's size, taking its charge as a point. VASP's energy of the relaxation that follows is added where an electron leaves, and subtracted where one arrives. A level that takes several electrons at once is the mean of its steps. These levels weren't converged in the cell's size or checked against measurements, and a d or f level can depend strongly on the functional from which G₀W₀ starts.", "host's_gap_eV": 11.27, "levels": {"(+1/0)": {"r²SCAN's_level_as_percent_of_HSE06's_gap": 82, "G₀W₀'s_level_above_its_valence_band_eV": 8.53, "as_percent_of_its_gap": 76, "steps": [{"from_charge": 1, "to_charge": 0, "G₀W₀'s_level_with_the_atoms_held_eV": 9.57, "r²SCAN's_relaxation_energy_eV": 1.03, "change_in_a_larger_supercell_eV": -0.01}]}, "(0/−1)": {"r²SCAN's_level_as_percent_of_HSE06's_gap": 88, "G₀W₀'s_level_above_its_valence_band_eV": 9.1, "as_percent_of_its_gap": 81, "steps": [{"from_charge": -1, "to_charge": 0, "G₀W₀'s_level_with_the_atoms_held_eV": 6.97, "r²SCAN's_relaxation_energy_eV": 2.18, "change_in_a_larger_supercell_eV": -0.05}]}, "(−1/−2)": {"r²SCAN's_level_as_percent_of_HSE06's_gap": 90, "G₀W₀'s_level_above_its_valence_band_eV": 9.4, "as_percent_of_its_gap": 83, "steps": [{"from_charge": -1, "to_charge": -2, "G₀W₀'s_level_with_the_atoms_held_eV": 10.62, "r²SCAN's_relaxation_energy_eV": 1.2, "change_in_a_larger_supercell_eV": -0.02}]}, "(−2/−3)": {"r²SCAN's_level_as_percent_of_HSE06's_gap": 94, "G₀W₀'s_level_above_its_valence_band_eV": 9.84, "as_percent_of_its_gap": 87, "steps": [{"from_charge": -3, "to_charge": -2, "G₀W₀'s_level_with_the_atoms_held_eV": 8.56, "r²SCAN's_relaxation_energy_eV": 1.43, "change_in_a_larger_supercell_eV": -0.15}]}}}}, "HSE06": {"method": {"name": "HSE06 supercell at one k-point, with the atoms relaxed from where r²SCAN left them after a search in PBEsol, and also from where the other hybrid did, and corrected for its size, with r²SCAN's changes of energy in a larger supercell of 224 atoms, with the 4f electrons of Gd held in the core, as many as Gd³⁺ has", "program": "Our DFT code, after the semilocal runs in VASP 6.6.1, with our own scripts for the search, the relaxations and the size correction", "known_error": "As it's run here, 19 levels of single donors were 0.10 eV from measured ones on average, or 32% of their mean depth. It gave no value for 1 more, which may be the harder ones. The tests of the method as it's run here weren't blind: the calculation, and our rules for which values count, were refined after results on those cases had been seen, though nothing was fitted to them. With an earlier build of VASP, no larger supercell and the atoms held, a blind test missed our pass mark on 20 donors, whose depths were 0.13 eV from measured ones on average (59% of the mean depth). Any level at which the 4f shell of Gd gains or loses an electron is missing, and so is any charge that needs one."}, "values": {"host_band_gap_eV": 9.56, "stable_charges": [1, 0, -1, -2, -3], "transition_levels": [{"charges": "+1/0", "above_valence_band_eV": 7.59, "below_conduction_band_eV": 1.97}, {"charges": "0/-1", "above_valence_band_eV": 8.16, "below_conduction_band_eV": 1.41}, {"charges": "-1/-2", "above_valence_band_eV": 8.5, "below_conduction_band_eV": 1.07}, {"charges": "-2/-3", "above_valence_band_eV": 8.78, "below_conduction_band_eV": 0.78}], "capture_of_a_carrier": {"charge_before": 0, "captures": "hole", "zero_phonon_line_eV": 7.59, "relaxation_energy_eV": 1.08, "mean_phonon_energy_meV": 104, "huang_rhys_factor": 10.3, "classical_barrier_to_nonradiative_capture_eV": 9.88, "emission_peak_if_radiative_eV": 6.52, "emission_width_at_300_K_eV": 0.8}}}, "DD-RSH-CAM": {"method": {"name": "DD-RSH-CAM supercell at one k-point, with the atoms relaxed from where r²SCAN left them after a search in PBEsol, and also from where the other hybrid did, and corrected for its size, with r²SCAN's changes of energy in a larger supercell of 224 atoms, with the 4f electrons of Gd held in the core, as many as Gd³⁺ has", "program": "Our DFT code, after the semilocal runs in VASP 6.6.1, with our own scripts for the search, the relaxations and the size correction", "known_error": "As it's run here, 20 levels of single donors were 0.15 eV from measured ones on average, or 50% of their mean depth, and mostly too deep. The tests of the method as it's run here weren't blind: the calculation, and our rules for which values count, were refined after results on those cases had been seen, though nothing was fitted to them. With an earlier build of VASP, no larger supercell and the atoms held, a blind test missed our pass mark on 17 donors, whose depths were 0.19 eV from measured ones on average (79% of the mean depth). Any level at which the 4f shell of Gd gains or loses an electron is missing, and so is any charge that needs one."}, "values": {"host_band_gap_eV": 11.66, "stable_charges": [1, 0, -1, -2, -3, -5], "transition_levels": [{"charges": "+1/0", "above_valence_band_eV": 9.05, "below_conduction_band_eV": 2.62}, {"charges": "0/-1", "above_valence_band_eV": 9.61, "below_conduction_band_eV": 2.06}, {"charges": "-1/-2", "above_valence_band_eV": 9.96, "below_conduction_band_eV": 1.7}, {"charges": "-2/-3", "above_valence_band_eV": 10.27, "below_conduction_band_eV": 1.39}, {"charges": "-3/-5", "above_valence_band_eV": 10.98, "below_conduction_band_eV": 0.69}], "capture_of_a_carrier": {"charge_before": 0, "captures": "hole", "zero_phonon_line_eV": 9.05, "relaxation_energy_eV": 1.13, "mean_phonon_energy_meV": 107, "huang_rhys_factor": 10.6, "classical_barrier_to_nonradiative_capture_eV": 13.83, "emission_peak_if_radiative_eV": 7.91, "emission_width_at_300_K_eV": 0.83}}}}, "agreement": "The functionals r²SCAN, HSE06 and DD-RSH-CAM agree that this defect can turn positive (a donor level) or negative (an acceptor level), but not on its charges: in r²SCAN and HSE06 it is stable at a charge of +1, 0, −1, −2 and −3; in DD-RSH-CAM at +1, 0, −1, −2, −3 and −5. A level counts here however deep it is, and needn't dope the crystal. Of the levels that can be compared, (0/−1) differs most: r²SCAN, HSE06 and DD-RSH-CAM put it 88%, 85% and 82% of the way up their gaps, and differ by 6% of the gap. These results aren't independent: the hybrids start from r²SCAN's structures and spins, or from each other's, and try no other charge, and r²SCAN takes HSE06's band edges.", "formation_energy_from_the_elements_in_mid_gap": {"about": "The guest comes from its element at 0 K, and any atom that it replaces returns to its own, so no compound limits their chemical potentials. The Fermi level is in the middle of HSE06's gap, and each method has its own lowest charge there. The elements have r²SCAN's structures and magnetic orders in each method, but for weak moments and moves worth under 0.05 eV, and any change that r²SCAN found in a larger supercell is added in each. Unless it's noted otherwise, the r²SCAN and rev-vdW-DF2 values are VASP's, shifted by our DFT code's difference from it on single points in r²SCAN. The HSE06 value comes from the same code and supercells as its levels, with no dispersion forces. The rev-vdW-DF2 value comes from single points in VASP on r²SCAN's structures and spins, at each charge within 0.5 eV of the lowest in r²SCAN. HSE06's and rev-vdW-DF2's formation energies haven't been checked against measurements. The shift of VASP's values is 0.24 eV upwards. The 4f electrons of Gd are held in the core, in the metal too, which may move all these values alike by some tenths of an eV.", "r²SCAN": {"program": "VASP, shifted towards our DFT code", "charge": 1, "energy_eV": 4.4}, "HSE06": {"program": "our DFT code", "charge": 1, "energy_eV": 4.46, "by_charge_with_fermi_level_at_valence_band_top_eV": {"+1": -0.33, "0": 7.27, "−1": 15.43, "−2": 23.92, "−3": 32.7}}, "rev-vdW-DF2": {"program": "VASP, shifted towards our DFT code", "charge": 1, "energy_eV": 4.73}, "agreement": {"on_the_sign": "they agree", "spread_eV": 0.33, "spread_as_percent_of_the_mean_size": 7}}, "explaining_quantities": {"about": "These are for the first supercell, and the charges that came out stable, except those whose energy is only an estimate. Each functional relaxes from the last one's structure, and stops once it's predicted to gain under 8 meV more (16 in r²SCAN, after its first step), so distances may be a few hundredths of an Å off its own minimum, or still the last one's. One k-point can split bonds that should be equal, by as much as 6% for a soft centre in a narrow gap, and so a splitting of that size doesn't show a real distortion. A guest's move off its site may be false too. Orbitals are Kohn–Sham ones at the supercell's one k-point, which misses the band edges, and count from that functional's own valence-band top with no correction for the cell's charge, so they aren't transition levels. The nearest atoms needn't all be bonded.", "host_band_edges_on_r²SCAN's_structure_with_the_mean_potentials_aligned": {"r²SCAN": {"valence_band_top_eV": 0.0, "conduction_band_bottom_eV": 8.57}, "HSE06": {"valence_band_top_eV": -0.89, "conduction_band_bottom_eV": 8.67}}, "host_static_permittivity_in_r²SCAN_principal_values": [6.7, 6.7, 7.5], "r²SCAN": {"moments_and_shares": "within VASP's atomic spheres", "nearest_atoms_of_the_replaced_atom_Å": {"O": [1.64, 1.64, 1.64, 1.65]}, "by_charge": {"+1": {"nearest_atoms_Å": {"O": [2.06, 2.06, 2.07, 2.08]}, "guest_off_its_site_Å": 0.02, "largest_move_of_a_host_atom_Å": 0.44, "the_cell's_moment_μB": 0, "highest_filled_orbital": {"eV": -0.23, "percent_on_the_guest": 1}, "lowest_empty_orbital": {"eV": 7.34, "percent_on_the_guest": 80}}, "0": {"nearest_atoms_Å": {"O": [2.1, 2.1, 2.12, 2.16, 2.53]}, "guest_off_its_site_Å": 0.12, "largest_move_of_a_host_atom_Å": 0.51, "the_cell's_moment_μB": 1, "moment_on_the_guest_μB": 0.59, "highest_filled_orbital": {"eV": 6.97, "percent_on_the_guest": 75}, "lowest_empty_orbital": {"eV": 7.7, "percent_on_the_guest": 78}}, "-1": {"nearest_atoms_Å": {"O": [2.07, 2.08, 2.11, 2.2, 2.51], "Be": [2.46, 2.47]}, "guest_off_its_site_Å": 0.28, "largest_move_of_a_host_atom_Å": 0.62, "the_cell's_moment_μB": 0, "highest_filled_orbital": {"eV": 5.8, "percent_on_the_guest": 37}, "lowest_empty_orbital": {"eV": 7.46, "percent_on_the_guest": 75}}, "-2": {"nearest_atoms_Å": {"O": [2.11, 2.13, 2.15, 2.29, 2.54], "Be": [2.4, 2.47, 2.64]}, "guest_off_its_site_Å": 0.39, "largest_move_of_a_host_atom_Å": 0.75, "the_cell's_moment_μB": 1, "moment_on_the_guest_μB": 0.52, "highest_filled_orbital": {"eV": 6.73, "percent_on_the_guest": 66}, "lowest_empty_orbital": {"eV": 8.11, "percent_on_the_guest": 67}}, "-3": {"nearest_atoms_Å": {"O": [2.13, 2.13, 2.15, 2.29, 2.65], "Be": [2.37, 2.52, 2.52]}, "guest_off_its_site_Å": 0.39, "largest_move_of_a_host_atom_Å": 0.8, "the_cell's_moment_μB": 0, "highest_filled_orbital": {"eV": 6.18, "percent_on_the_guest": 43}, "lowest_empty_orbital": {"eV": 8.54, "percent_on_the_guest": 58}}}}, "HSE06": {"moments_and_shares": "Hirshfeld's and Voronoi's, in our DFT code", "nearest_atoms_of_the_replaced_atom_Å": {"O": [1.64, 1.64, 1.64, 1.65]}, "by_charge": {"+1": {"nearest_atoms_Å": {"O": [2.05, 2.05, 2.07, 2.08]}, "guest_off_its_site_Å": 0.02, "largest_move_of_a_host_atom_Å": 0.43, "the_cell's_moment_μB": 0, "highest_filled_orbital": {"eV": -0.26, "percent_on_the_guest": 0}, "lowest_empty_orbital": {"eV": 8.45, "percent_on_the_guest": 47}}, "0": {"nearest_atoms_Å": {"O": [2.1, 2.1, 2.13, 2.19, 2.52]}, "guest_off_its_site_Å": 0.12, "largest_move_of_a_host_atom_Å": 0.51, "the_cell's_moment_μB": 1, "moment_on_the_guest_μB": 0.51, "highest_filled_orbital": {"eV": 7.31, "percent_on_the_guest": 45}, "lowest_empty_orbital": {"eV": 8.75, "percent_on_the_guest": 43}}, "-1": {"nearest_atoms_Å": {"O": [2.07, 2.11, 2.12, 2.26, 2.48], "Be": [2.47, 2.55]}, "guest_off_its_site_Å": 0.39, "largest_move_of_a_host_atom_Å": 0.71, "the_cell's_moment_μB": 0, "highest_filled_orbital": {"eV": 6.02, "percent_on_the_guest": 19}, "lowest_empty_orbital": {"eV": 8.37, "percent_on_the_guest": 39}}, "-2": {"nearest_atoms_Å": {"O": [2.12, 2.15, 2.15, 2.33, 2.53], "Be": [2.41, 2.46, 2.63]}, "guest_off_its_site_Å": 0.41, "largest_move_of_a_host_atom_Å": 0.76, "the_cell's_moment_μB": 1, "moment_on_the_guest_μB": 0.46, "highest_filled_orbital": {"eV": 7.13, "percent_on_the_guest": 38}, "lowest_empty_orbital": {"eV": 9.12, "percent_on_the_guest": 33}}, "-3": {"nearest_atoms_Å": {"O": [2.14, 2.14, 2.14, 2.31, 2.64], "Be": [2.36, 2.52, 2.52]}, "guest_off_its_site_Å": 0.41, "largest_move_of_a_host_atom_Å": 0.8, "the_cell's_moment_μB": 0, "highest_filled_orbital": {"eV": 6.54, "percent_on_the_guest": 22}, "lowest_empty_orbital": {"eV": 9.54, "percent_on_the_guest": 29}}}}, "DD-RSH-CAM": {"moments_and_shares": "Hirshfeld's and Voronoi's, in our DFT code", "nearest_atoms_of_the_replaced_atom_Å": {"O": [1.64, 1.64, 1.64, 1.65]}, "by_charge": {"+1": {"nearest_atoms_Å": {"O": [2.06, 2.07, 2.07, 2.07]}, "guest_off_its_site_Å": 0.02, "largest_move_of_a_host_atom_Å": 0.43, "the_cell's_moment_μB": 0, "highest_filled_orbital": {"eV": -0.29, "percent_on_the_guest": 0}, "lowest_empty_orbital": {"eV": 10.68, "percent_on_the_guest": 47}}, "0": {"nearest_atoms_Å": {"O": [2.1, 2.1, 2.14, 2.19, 2.53]}, "guest_off_its_site_Å": 0.12, "largest_move_of_a_host_atom_Å": 0.51, "the_cell's_moment_μB": 1, "moment_on_the_guest_μB": 0.53, "highest_filled_orbital": {"eV": 7.96, "percent_on_the_guest": 48}, "lowest_empty_orbital": {"eV": 11.03, "percent_on_the_guest": 43}}, "-1": {"nearest_atoms_Å": {"O": [2.07, 2.11, 2.12, 2.27, 2.48], "Be": [2.47, 2.57]}, "guest_off_its_site_Å": 0.39, "largest_move_of_a_host_atom_Å": 0.72, "the_cell's_moment_μB": 0, "highest_filled_orbital": {"eV": 6.66, "percent_on_the_guest": 19}, "lowest_empty_orbital": {"eV": 10.56, "percent_on_the_guest": 39}}, "-2": {"nearest_atoms_Å": {"O": [2.13, 2.14, 2.15, 2.34, 2.54], "Be": [2.4, 2.47, 2.64]}, "guest_off_its_site_Å": 0.42, "largest_move_of_a_host_atom_Å": 0.78, "the_cell's_moment_μB": 1, "moment_on_the_guest_μB": 0.47, "highest_filled_orbital": {"eV": 7.82, "percent_on_the_guest": 39}, "lowest_empty_orbital": {"eV": 11.35, "percent_on_the_guest": 33}}, "-3": {"nearest_atoms_Å": {"O": [2.14, 2.15, 2.15, 2.32, 2.64], "Be": [2.36, 2.53, 2.53]}, "guest_off_its_site_Å": 0.41, "largest_move_of_a_host_atom_Å": 0.8, "the_cell's_moment_μB": 0, "highest_filled_orbital": {"eV": 7.3, "percent_on_the_guest": 23}, "lowest_empty_orbital": {"eV": 11.76, "percent_on_the_guest": 28}}, "-5": {"nearest_atoms_Å": {"O": [2.13, 2.14, 2.16, 2.29], "Be": [2.41, 2.43, 2.45]}, "guest_off_its_site_Å": 0.3, "largest_move_of_a_host_atom_Å": 1.12, "the_cell's_moment_μB": 0, "highest_filled_orbital": {"eV": 6.63, "percent_on_the_guest": 15}, "lowest_empty_orbital": {"eV": 11.99, "percent_on_the_guest": 9}}}}}, "structure": {"host": {"relaxed_in": "r²SCAN", "relaxed_by": "our DFT code", "cell": {"a": 2.691, "c": 4.371}, "sites": [["Be", "2b", "1/3", "2/3", 0], ["O", "2b", "1/3", "2/3", 0.3777]], "starting_structure": "a measured one from the Crystallography Open Database"}, "defect_in_r²SCAN": {"supercell_vectors_Å": [[6.727, 6.991, 0.0], [-2.691, 9.321, 0.0], [4.036, 2.33, 8.741]], "the_16_nearest_atoms_from_the_guest_by_charge_Å": {"+1": [["O", -0.01, 1.95, -0.65], ["O", -1.7, -0.97, -0.64], ["O", 1.7, -0.98, -0.66], ["O", -0.01, 0.0, 2.08], ["O", -0.01, 0.0, -2.59], ["Be", -1.46, -0.84, -2.24], ["Be", -0.01, 1.68, -2.25], ["Be", 1.39, 2.45, 0.01], ["Be", 1.45, -0.84, -2.26], ["Be", 1.42, -2.43, 0.01], ["Be", -2.83, -0.02, 0.01], ["Be", 2.83, -0.04, 0.01], ["Be", -1.39, 2.47, 0.01], ["Be", -1.46, -2.43, 0.01], ["Be", 1.39, -0.81, 2.35], ["Be", -0.01, 1.61, 2.35]], "0": [["O", 1.78, -0.98, -0.54], ["O", -1.79, -0.97, -0.53], ["O", -0.01, 2.03, -0.59], ["O", -0.01, -0.05, 2.16], ["O", -0.01, 0.04, -2.53], ["Be", -1.45, -0.83, -2.11], ["Be", 1.44, -0.84, -2.12], ["Be", -0.01, 1.71, -2.15], ["Be", 1.42, -2.4, 0.1], ["Be", 1.36, 2.45, 0.11], ["Be", -0.01, 1.56, 2.35], ["Be", -1.47, -2.4, 0.11], ["Be", -1.36, 2.47, 0.11], ["Be", 2.84, -0.03, 0.12], ["Be", -2.84, 0.0, 0.11], ["Be", 1.36, -0.8, 2.42]], "-1": [["O", -1.72, -1.12, -0.3], ["O", 0.11, 2.05, -0.3], ["O", 1.79, -1.04, -0.43], ["O", 0.02, -0.02, 2.2], ["Be", -1.38, -0.7, -1.91], ["Be", -0.09, 1.56, -1.91], ["O", 0.26, -0.18, -2.49], ["Be", 1.59, -0.93, -2.04], ["Be", -2.76, -0.07, 0.3], ["Be", -1.3, 2.45, 0.3], ["Be", 1.48, -2.45, 0.25], ["Be", 1.49, 2.44, 0.29], ["Be", 2.87, -0.09, 0.25], ["Be", -1.4, -2.5, 0.3], ["Be", 0.05, 1.55, 2.54], ["Be", -1.32, -0.83, 2.55]], "-2": [["O", 1.76, -1.12, -0.33], ["O", -1.78, -1.14, -0.23], ["O", 0.01, 2.15, -0.08], ["O", -0.01, -0.03, 2.29], ["Be", -0.08, 1.74, -1.65], ["Be", -1.4, -0.83, -1.85], ["O", 0.1, -0.54, -2.48], ["Be", 1.49, -1.0, -1.93], ["Be", -2.78, -0.11, 0.4], ["Be", 2.79, -0.14, 0.36], ["Be", 1.42, 2.43, 0.45], ["Be", -2.04, 1.17, -1.6], ["Be", -1.39, 2.45, 0.46], ["Be", 1.42, -2.49, 0.36], ["Be", -1.45, -2.5, 0.4], ["O", 2.64, 1.42, -0.13]], "-3": [["O", 1.77, -1.16, -0.27], ["O", -1.78, -1.15, -0.25], ["O", 0.0, 2.15, -0.04], ["O", -0.01, -0.02, 2.29], ["Be", 0.01, 1.7, -1.65], ["Be", -1.42, -0.88, -1.88], ["Be", 1.41, -0.89, -1.89], ["O", 0.0, -0.67, -2.56], ["Be", -2.78, -0.11, 0.39], ["Be", -1.99, 1.16, -1.61], ["Be", 2.79, -0.16, 0.38], ["Be", 2.02, 1.14, -1.62], ["Be", 1.41, 2.42, 0.46], ["Be", -1.4, 2.45, 0.46], ["Be", 1.42, -2.51, 0.38], ["Be", -1.46, -2.51, 0.38]]}}}, "notes": {"on all the methods": ["Charges from +1 to −5 were calculated, in a supercell of 104 atoms whose images lie 9.7 Å apart. There, at one mean-value k-point, away from Γ, VASP relaxed 76 defect structures with PBEsol, and then, with r²SCAN, the best at each charge that the defect held. A relaxation stops, often at its first step in the second functional, once it is predicted to gain under 4 meV more in the first or 8 meV in the second (16 after its first step), and that gain is counted. One that runs out of steps may have up to 50 meV left. The size correction (after Kumagai and Oba) uses a static permittivity of 6.7 to 7.5 by axis. Of the structures in PBEsol, 44 began from random distortions, at charges of +1, 0, −1, −2 and −3. Where PBEsol left other forms near the best there, the lowest few were relaxed in r²SCAN too. Last, four in PBEsol began from the best structure of a nearby charge. That stage found no clearly lower state that is counted.", "Only the nearest neighbours are listed, so longer bonds may be left out.", "Every value leaves out spin–orbit coupling, which in r²SCAN hardly changes the host's gap.", "The host was relaxed with its symmetry kept. On a coarser k-mesh that both codes took, VASP's gap with the supercell's PAW files differs from our DFT code's in HSE06 by +0.000 eV (+0.0%), and in DD-RSH-CAM by −0.006 eV (−0.1%).", "DD-RSH-CAM's share of exact exchange comes from the electronic permittivity in r²SCAN, and wasn't made self-consistent. Fitted to the screening in the random-phase approximation on r²SCAN's bands, its inverse range is 1.55 Å⁻¹.", "The search can still miss a lower structure. In 91 settled defects of a random sample, twelve further random starting structures at each charge that they held lowered the least energy at some Fermi level by over 0.1 eV in 11, in r²SCAN's first supercell. The median of those falls was 0.4 eV (17% of the gap), and the largest 1.9 eV. Counting unstable charges too, 27 of 424 states fell by over 0.1 eV. This record's values include no such further random structures.", "To scale any error here, 0.1 eV is 1% of this crystal's gap in HSE06. The tests and other runs of ours that the methods' notes cite mostly used earlier builds of the programs."], "on r²SCAN": ["Aligned by the mean electrostatic potential, HSE06's valence-band top lies 0.89 eV below r²SCAN's, and its conduction-band bottom 0.10 eV above r²SCAN's, whose gap is 8.57 eV with the supercell's settings. Unless it is said below, a deep level stays put while those edges move, so its depth changes by that edge's shift.", "With r²SCAN, VASP also relaxed the states that are stable or nearly so in a larger supercell, of 224 atoms whose images lie 12.5 Å apart, and corrected them likewise. That changed their energies by −0.19 eV at +1, −0.20 eV at 0, −0.25 eV at −1, −0.26 eV at −2 and −0.41 eV at −3. The results include those changes, while the structures and the relaxation that follows a capture are the first cell's. Any other charge takes the change of the nearest one that was repeated. Counting from the valence-band top, the first cell alone gave (+1/0) at 7.82 eV; (0/−1) at 8.43 eV; (−1/−2) at 8.65 eV; (−2/−3) at 9.14 eV. A still larger cell might move (−2/−3) and the formation energy by up to as much again, either way.", "At a charge of +1, it has 4 O at 2.07 Å, where Be had 4 O at 1.64 Å. At a charge of 0, with one unpaired electron and 80% of the atoms' spin on one Gd, it has 5 O at 2.10 to 2.53 Å, where Be had 5 O at 1.64 to 2.72 Å. At a charge of −1, it has 5 O at 2.07 to 2.51 Å and 2 Be at 2.46 Å, where Be had 4 O at 1.64 Å, and lies 0.3 Å off the site. At a charge of −2, with one unpaired electron and 67% of the atoms' spin on one Gd, it has 5 O at 2.11 to 2.54 Å and 2 Be at 2.40 to 2.47 Å, where Be had 5 O at 1.64 to 2.72 Å, and lies 0.4 Å off the site, and one Be atom has moved 0.7 Å towards the defect's site. At a charge of −3, it has 4 O at 2.13 to 2.29 Å and 3 Be at 2.37 to 2.52 Å, where Be had 4 O at 1.64 Å and 2 Be at 2.68 Å, and lies 0.4 Å off the site, and 2 Be atoms have moved 0.8 Å towards the defect's site.", "At a charge of −5 it or the atoms near it can rearrange, but the best such structure that was found misses being stable by 0.57 eV where it comes nearest: it has 4 O at 2.12 to 2.28 Å and 3 Be at 2.40 to 2.43 Å, where Be had 4 O at 1.64 Å, and lies 0.3 Å off the site, and one O atom has moved 1.1 Å away from the defect's site.", "At a charge of 0 the defect can capture a hole from the valence-band top, which frees 7.81 eV. The atoms then move, by 1.5 amu^½ Å in mass-weighted distance, and give 1.08 eV to phonons, so the emission peaks at 6.72 eV. Of that relaxation, 0.43 eV is the correction for the cell's size, mostly for the ions' polarisation beyond it. The motion and its forces are only those within the cell. By the forces that set off that motion, the phonons' mean energy is 104 meV, and so the Huang–Rhys factor is 10. That makes the band 0.79 eV wide at half its height in the cold, and 0.81 eV at 300 K. The two states' parabolas cross 10.4 eV up, which is the classical barrier to capture without light. Any error in HSE06's gap passes into these energies. Stiff modes rule the phonons' mean energy, so the Huang–Rhys factor is a lower bound. This isn't the light of a transition within Gd's own d or f shells, which wasn't calculated. The hole is taken from its band's edge, though by this method it first traps itself in this crystal, by 0.62 eV, which would lower the zero-phonon line by as much. In our tests of an earlier version of this method in GaN, emission peaks were 0.15 to 0.9 eV too low, or 4 to 26% of its gap.", "The 4f electrons of Gd are held in the core, so any band edge, level or trapping that they would bring is left out.", "O₂ is taken as no richer than at 1000 K and 1 bar, and all else is at 0 K.", "The size correction reaches 5.2 eV in the first supercell, so the energy at a charge of −3, −4 and −5 is less sure. HSE06 often makes so wide a gap too narrow, by a few tenths of an eV or, in the widest, by over 2 eV, so levels may lie further from one edge or both than is given, and one just inside the true gap may be missed. The edges' error also passes into the formation energies of charged states, and of those with a shallow or localised carrier.", "The chemical potentials rest on energies at 0 K in r²SCAN, by our DFT code, of the elements, the host and any competing phases, each relaxed within its symmetry and searched for lower magnetic states in small cells. Those phases were picked from lists of known and predicted crystals by earlier calculations and learned potentials' estimates, so one may have been missed. Unmeasured cells that seem to be only the host with a little of the guest weren't counted.", "In our DFT code's runs too the 4f electrons of Gd were held in the core, which can put a potential that is counted from the metal some tenths of an eV off.", "Between the charges −2 and −3 this Gd's Bader charge changes by only 0.03 e, so the carriers that make that difference probably lie mostly on the host's atoms.", "This Gd has its usual valence at a charge of +1, so at −2 and −3 the last electrons may be trapped on the host's atoms beside it."], "on HSE06": ["Our DFT code then relaxed the perfect cell and eight of the defect's structures in HSE06, on the same lattice. The perfect cell's atoms hardly moved. The valence-band top and the gap of 9.56 eV are HSE06's by our DFT code for the crystal's own cell, whose atoms were relaxed likewise, but on a k-mesh and with its symmetry kept. That hardly changed the gap.", "At each structure's end our DFT code searched for a lower electronic state, with the net spin free. The atoms were held in that search, so it can miss a state that is lower only once they have moved. For the states that count it found none more than 0.03 eV lower.", "At a charge of −1 the defect was also relaxed from the structure and spin that it has in DD-RSH-CAM, which gave the state that counts, whose gain on relaxing is from there.", "With r²SCAN, VASP also relaxed the states that are stable or nearly so in a larger supercell, of 224 atoms whose images lie 12.5 Å apart, and corrected them likewise. That changed their energies by −0.19 eV at +1, −0.20 eV at 0, −0.25 eV at −1, −0.26 eV at −2 and −0.41 eV at −3. HSE06 wasn't run in that cell, and its energies at those charges are given the same changes. A still larger cell might move a level by up to as much again, either way. Any other charge takes the change of the nearest one that was repeated.", "As the Fermi level rises through the gap, the defect's charge goes from +1 to 0, then −1, then −2, then −3. (+1/0) lies 7.59 eV above the valence-band top and 1.97 eV below the conduction-band bottom. (0/−1) lies 8.16 eV above the valence-band top and 1.41 eV below the conduction-band bottom. (−1/−2) lies 8.50 eV above the valence-band top and 1.07 eV below the conduction-band bottom. (−2/−3) lies 8.78 eV above the valence-band top and 0.78 eV below the conduction-band bottom.", "Counting from the valence-band top, the study from r²SCAN's energies, in the same gap, has (+1/0) at 7.81 eV; (0/−1) at 8.38 eV; (−1/−2) at 8.63 eV; (−2/−3) at 8.98 eV.", "At a charge of +1, it has 4 O at 2.05 to 2.08 Å, where Be had 4 O at 1.64 Å. At a charge of 0, with one unpaired electron and 51% of the atoms' spin on one Gd, it has 5 O at 2.10 to 2.52 Å, where Be had 5 O at 1.64 to 2.72 Å. At a charge of −1, it has 5 O at 2.07 to 2.48 Å and 1 Be at 2.47 Å, where Be had 4 O at 1.64 Å, and lies 0.4 Å off the site, and one Be atom has moved 0.7 Å towards the defect's site. At a charge of −2, with one unpaired electron and 46% of the atoms' spin on one Gd, it has 5 O at 2.12 to 2.53 Å and 2 Be at 2.41 to 2.46 Å, where Be had 5 O at 1.64 to 2.72 Å, and lies 0.4 Å off the site, and one Be atom has moved 0.8 Å towards the defect's site. At a charge of −3, it has 4 O at 2.14 to 2.31 Å and 3 Be at 2.36 to 2.52 Å, where Be had 4 O at 1.64 Å and 2 Be at 2.68 Å, and lies 0.4 Å off the site, and 2 Be atoms have moved 0.8 Å towards the defect's site.", "At a charge of −5 it can rearrange, but the best such structure that was found misses being stable by 0.09 eV where it comes nearest: it has 4 O at 2.14 to 2.29 Å and 3 Be at 2.40 to 2.43 Å, where Be had 4 O at 1.64 Å, and lies 0.3 Å off the site, and one O atom has moved 1.1 Å away from the defect's site.", "The defect's own relaxation in HSE06 gained 0.01 eV at +1, 0.01 eV at 0, 0.02 eV at −1, 0.02 eV at −2, 0.02 eV at −3, 0.02 eV at −4 and 0.03 eV at −5.", "At a charge of 0 the defect can capture a hole from the valence-band top, which frees 7.59 eV. The atoms then move, by 1.5 amu^½ Å in mass-weighted distance, and give 1.08 eV to phonons, so the emission peaks at 6.52 eV. Of that relaxation, 0.42 eV is the correction for the cell's size, mostly for the ions' polarisation beyond it. The motion and its forces are only those within the cell. By the forces that set off that motion, the phonons' mean energy is 104 meV, and so the Huang–Rhys factor is 10. That makes the band 0.79 eV wide at half its height in the cold, and 0.80 eV at 300 K. The two states' parabolas cross 9.9 eV up, which is the classical barrier to capture without light. Any error in HSE06's gap passes into these energies. Stiff modes rule the phonons' mean energy, so the Huang–Rhys factor is a lower bound. This isn't the light of a transition within Gd's own d or f shells, which wasn't calculated. This hybrid's light, as it's calculated here, wasn't checked against measurement.", "The 4f electrons of Gd are held in the core, so any band edge, level or trapping that they would bring is left out.", "HSE06 often makes so wide a gap too narrow, by a few tenths of an eV or, in the widest, by over 2 eV, so levels may lie further from one edge or both than is given, and one just inside the true gap may be missed.", "This Gd has its usual valence at a charge of +1, so at −2 and −3 the last electrons may be trapped on the host's atoms beside it."], "on DD-RSH-CAM": ["Our DFT code then relaxed the perfect cell and eight of the defect's structures in DD-RSH-CAM, on the same lattice. The perfect cell's atoms hardly moved. The valence-band top and the gap of 11.66 eV are DD-RSH-CAM's by our DFT code for the crystal's own cell, whose atoms were relaxed likewise, but on a k-mesh and with its symmetry kept. That narrowed the gap by 0.01 eV. DD-RSH-CAM's share of exact exchange falls from 100% at short range to 34% at long range, which is the inverse of the crystal's electronic permittivity, and is half way between at 0.3 Å.", "At each structure's end our DFT code searched for a lower electronic state, with the net spin free. The atoms were held in that search, so it can miss a state that is lower only once they have moved. For the states that count it found none more than 0.03 eV lower.", "At a charge of −1 the defect was also relaxed from the structure and spin that it has in HSE06, which gave no clearly lower state that it holds tightly.", "With r²SCAN, VASP also relaxed the states that are stable or nearly so in a larger supercell, of 224 atoms whose images lie 12.5 Å apart, and corrected them likewise. That changed their energies by −0.19 eV at +1, −0.20 eV at 0, −0.25 eV at −1, −0.26 eV at −2 and −0.41 eV at −3. DD-RSH-CAM wasn't run in that cell, and its energies at those charges are given the same changes. A still larger cell might move a level by up to as much again, either way. Any other charge takes the change of the nearest one that was repeated.", "As the Fermi level rises through the gap, the defect's charge goes from +1 to 0, then −1, then −2, then −3, then −5. (+1/0) lies 9.05 eV above the valence-band top and 2.62 eV below the conduction-band bottom. (0/−1) lies 9.61 eV above the valence-band top and 2.06 eV below the conduction-band bottom. (−1/−2) lies 9.96 eV above the valence-band top and 1.70 eV below the conduction-band bottom. (−2/−3) lies 10.27 eV above the valence-band top and 1.39 eV below the conduction-band bottom. (−3/−5) lies 10.98 eV above the valence-band top and 0.69 eV below the conduction-band bottom. It takes more than one electron at once (negative U), and there the charge −4 lies 0.51 eV higher.", "Counting from the valence-band top, the study from r²SCAN's energies, in HSE06's gap of 9.6 eV, has (+1/0) at 7.81 eV; (0/−1) at 8.38 eV; (−1/−2) at 8.63 eV; (−2/−3) at 8.98 eV. That puts (+1/0) 1.76 eV, (0/−1) 1.18 eV, (−1/−2) 0.93 eV and (−2/−3) 0.58 eV below HSE06's conduction-band bottom.", "At a charge of +1, it has 4 O at 2.07 Å, where Be had 4 O at 1.64 Å. At a charge of 0, with one unpaired electron and 53% of the atoms' spin on one Gd, it has 5 O at 2.10 to 2.53 Å, where Be had 5 O at 1.64 to 2.72 Å. At a charge of −1, it has 5 O at 2.07 to 2.48 Å and 1 Be at 2.47 Å, where Be had 4 O at 1.64 Å, and lies 0.4 Å off the site, and one Be atom has moved 0.7 Å towards the defect's site. At a charge of −2, with one unpaired electron and 47% of the atoms' spin on one Gd, it has 5 O at 2.13 to 2.54 Å and 2 Be at 2.40 to 2.47 Å, where Be had 5 O at 1.64 to 2.72 Å, and lies 0.4 Å off the site, and one Be atom has moved 0.8 Å towards the defect's site. At a charge of −3, it has 4 O at 2.14 to 2.32 Å and 3 Be at 2.36 to 2.53 Å, where Be had 4 O at 1.64 Å and 2 Be at 2.68 Å, and lies 0.4 Å off the site, and 2 Be atoms have moved 0.8 Å towards the defect's site.", "The defect's own relaxation in DD-RSH-CAM gained 0.01 eV at +1, 0.03 eV at 0, 0.23 eV at −1, 0.05 eV at −2, 0.06 eV at −3, 0.08 eV at −4 and 0.11 eV at −5.", "At a charge of 0 the defect can capture a hole from the valence-band top, which frees 9.05 eV. The atoms then move, by 1.5 amu^½ Å in mass-weighted distance, and give 1.13 eV to phonons, so the emission peaks at 7.91 eV. Of that relaxation, 0.44 eV is the correction for the cell's size, mostly for the ions' polarisation beyond it. The motion and its forces are only those within the cell. By the forces that set off that motion, the phonons' mean energy is 107 meV, and so the Huang–Rhys factor is 11. That makes the band 0.82 eV wide at half its height in the cold, and 0.83 eV at 300 K. The two states' parabolas cross 13.8 eV up, which is the classical barrier to capture without light. Any error in DD-RSH-CAM's gap passes into these energies. Stiff modes rule the phonons' mean energy, so the Huang–Rhys factor is a lower bound. This isn't the light of a transition within Gd's own d or f shells, which wasn't calculated. This hybrid's light, as it's calculated here, wasn't checked against measurement.", "The 4f electrons of Gd are held in the core, so any band edge, level or trapping that they would bring is left out. At a charge of −5 the correction for the cell's size is 5.3 eV. It takes the charge as a point, and hasn't been tested here at so high a charge, so what rests on that state is less sure than usual.", "In our tests on oxides of Zn, Cd or main-group metals, DD-RSH-CAM's gap was usually wider than the measured one, in nine of them by 0.7 eV on average. So this gap may be too wide, and levels may lie nearer one edge or both than is given.", "This Gd has its usual valence at a charge of +1, so at −2, −3 and −5 the last electrons may be trapped on the host's atoms beside it."]}, "run_times": ["HSE06 single point, with a search for lower states, in our DFT code, 2 runs (104 atoms): 64 to 123 s each on 8 vCPUs (AMD EPYC).", "HSE06 relaxation, with a search for lower states, in our DFT code, 9 runs (104 atoms): 61 to 1,871 s each on 8 vCPUs (AMD EPYC, Intel Xeon).", "HSE06 band edges of the host in our DFT code, 2 runs (4 atoms): 5 to 6 s each on 16 vCPUs (AMD EPYC).", "HSE06 relaxation of the host's own cell in our DFT code (4 atoms): 7 s on 8 vCPUs (AMD EPYC).", "DD-RSH-CAM single point, with a search for lower states, in our DFT code, 2 runs (104 atoms): 104 to 230 s each on 8 vCPUs (AMD EPYC).", "DD-RSH-CAM relaxation, with a search for lower states, in our DFT code, 9 runs (104 atoms): 119 to 7,583 s each on 8 vCPUs (AMD EPYC, Intel Xeon).", "DD-RSH-CAM band edges of the host in our DFT code (4 atoms): 6 s on 16 vCPUs (AMD EPYC).", "DD-RSH-CAM relaxation of the host's own cell in our DFT code (4 atoms): 14 s on 8 vCPUs (AMD EPYC).", "DD-RSH-CAM band edges of the host in our DFT code (4 atoms): 28 s on 8 vCPUs (Intel Xeon).", "HSE06 single point of a reference in our DFT code, 2 runs (2 atoms): 10 to 27 s each on 8 vCPUs (AMD EPYC).", "r²SCAN single point, with a search for lower states, in our DFT code, 6 runs (104 atoms): 36 to 98 s each on 8 vCPUs (AMD EPYC, Intel Xeon).", "r²SCAN single point of a reference in our DFT code, 2 runs (2 atoms): 3 to 6 s each on 8 vCPUs (AMD EPYC).", "G₀W₀ of the host in our DFT code (4 atoms): 12 s on 16 vCPUs (Intel Xeon).", "G₀W₀ of a doped supercell in our DFT code, 3 runs (104 atoms): 39 to 76 s each on 16 vCPUs (AMD EPYC, Intel Xeon)."]}